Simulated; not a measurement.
{"formula": "BiAlBr6", "space_group": "P-1", "property": "Seebeck coefficient against doping and temperature", "of": {"carriers": "holes"}, "method": {"name": "Boltzmann equation at a constant relaxation time, on HSE06's bands with spin–orbit coupling, as our own script fitted them to its levels and r²SCAN's", "program": "The DFT code and BoltzTraP2 26.3.1", "known_error": "In our only tests with gaps over 1 eV in r²SCAN, on three oxides and TiCoSb, whose gaps reach 2.2 eV, it fell short of all 14 measured coefficients, typically by a third. Our checks add no k-points between the lines that a note describes, so a value can occasionally be off by several times what they show, above all where many bands cross near an edge, as in a supercell."}, "notes": ["Each mass is that of one parabolic band with as many holes and the same conductivity or Seebeck coefficient.", "The values without an axis are for grains of all orientations side by side. In so low a symmetry the axes are the conductivity's principal ones, which are found anew at each doping and temperature.", "While one sign of carrier conducts, the coefficient depends on how the relaxation time changes with energy, and not on its length. The second set of values has scattering in proportion to the density of states, which in doped crystals missed measurements by more, nearly always falling short, and sometimes had the wrong sign.", "Doping only moves the Fermi level in the static crystal's bands, which is crude at 10²¹ per cm³. Phonon drag and polarons are left out, and whether the crystal can be so doped or so heated isn't calculated.", "The remaining notes are on the crystal's structure and ground state.", "Without spin–orbit coupling, the gap in r²SCAN+rVV10 of a compound of Pb, Bi or Po can be far wider than the real one, as it is in PbTe and Bi₂Te₃.", "With spin–orbit coupling a gap in r²SCAN+rVV10 is usually too narrow, so it needn't be nearer the real one than the gap without."], "caution": "Some of these results are doubtful; see the notes after them.", "values": {"net_doping_per_cm3": [1e+18, 1e+19, 1e+20, 1e+21], "seebeck_coefficient_microvolt_per_K": {"300 K": [668, 470, 277, 107], "600 K": [753, 554, 357, 164], "900 K": [793, 595, 397, 200]}, "seebeck_coefficient_with_scattering_by_density_of_states_microvolt_per_K": {"300 K": [595, 397, 202, 36], "600 K": [698, 500, 302, 117], "900 K": [755, 557, 359, 168]}, "seebeck_coefficient_by_axis_microvolt_per_K": {"best conducting": {"300 K": [672, 474, 281, 110], "600 K": [748, 550, 352, 156], "900 K": [780, 582, 384, 184]}, "second": {"300 K": [649, 451, 256, 85], "600 K": [747, 549, 352, 166], "900 K": [804, 606, 408, 218]}, "third": {"300 K": [689, 491, 297, 127], "600 K": [784, 585, 388, 198], "900 K": [829, 630, 432, 237]}}, "conductivity_over_relaxation_time_1e18_per_ohm_m_s": {"300 K": [0.0058, 0.058, 0.55, 3.8], "600 K": [0.003, 0.029, 0.29, 2.4], "900 K": [0.002, 0.02, 0.2, 1.8]}, "conductivity_over_relaxation_time_by_axis_1e18_per_ohm_m_s": {"best conducting": {"300 K": [0.011, 0.11, 1.1, 7.6], "600 K": [0.0058, 0.058, 0.57, 4.7], "900 K": [0.0038, 0.038, 0.37, 3.2]}, "second": {"300 K": [0.0042, 0.041, 0.39, 2.3], "600 K": [0.0019, 0.019, 0.18, 1.5], "900 K": [0.0013, 0.013, 0.13, 1.1]}, "third": {"300 K": [0.0019, 0.019, 0.18, 1.4], "600 K": [0.0012, 0.012, 0.12, 1.0], "900 K": [0.00094, 0.0094, 0.094, 0.88]}}, "fermi_level_below_the_valence_band_top_eV": {"300 K": [-0.14, -0.09, -0.02, 0.05], "600 K": [-0.36, -0.24, -0.12, 0.01], "900 K": [-0.59, -0.41, -0.23, -0.04]}, "conductivity_mass_in_electron_masses": {"300 K": [4.9, 4.9, 5.2, 7.5], "600 K": [9.5, 9.6, 9.8, 12], "900 K": [14, 14, 14, 16]}, "seebeck_mass_in_electron_masses": {"300 K": [3.9, 3.9, 3.9, 3.9], "600 K": [3.7, 3.7, 3.7, 3.5], "900 K": [3.4, 3.4, 3.4, 3.2]}, "highest_power_factor_over_relaxation_time_1e10_W_per_m_K2_s": {"300 K": 5.4, "600 K": 6.6, "900 K": 7.0}, "doping_at_that_power_factor_per_cm3": {"300 K": 4e+20, "600 K": 7e+20, "900 K": 1e+21}, "seebeck_coefficient_at_that_power_factor_microvolt_per_K": {"300 K": 176, "600 K": 192, "900 K": 200}, "gap_of_these_bands_eV": 2.85}, "structure": {"cell": {"a": 7.604, "b": 7.715, "c": 9.662, "alpha": 103.99, "beta": 102.38, "gamma": 100.58}, "sites": [["Bi", "2i", 0.0196, 0.1968, 0.2075], ["Al", "2i", 0.2253, 0.3198, 0.6563], ["Br", "2i", 0.0869, 0.7588, 0.4597], ["Br", "2i", 0.2033, 0.9328, 0.0936], ["Br", "2i", 0.2102, 0.469, 0.1444], ["Br", "2i", 0.3194, 0.6314, 0.7926], ["Br", "2i", 0.3186, 0.1559, 0.8154], ["Br", "2i", 0.3672, 0.2589, 0.464]], "relaxed_in": "r²SCAN+rVV10", "starting_structure": "a measured one from the Crystallography Open Database"}, "ground_state": {"method": "r²SCAN+rVV10", "program": "dft", "energy_above_hull_meV_per_atom": 1, "magnetic_order": "none"}, "notes_on_the_results": {"notes": ["The bands are r²SCAN's, corrected by a fit to HSE06's own levels at 36 k-points. Near the edges the fit misses a point that is left out of it by about 5 meV, on average.", "The bands have a gap of 2.85 eV, against a gap of 2.26 eV in r²SCAN with spin–orbit coupling.", "Within 0.3 eV of their top, the valence bands have maxima at Γ (one valley), at the zone-boundary point k = (0.5, 0, 0) (one valley, 0.07 eV lower), at Γ (one valley, 0.18 eV lower) and at the zone-boundary point k = (0, 0.5, −0.5) (one valley, 0.26 eV lower). Here k is in the reciprocal axes of the conventional cell. Valleys with a barrier of under 15 meV between them count as one. Where two bands cross, the interpolation can make the crossing look like a valley.", "The sums count the calculated bands' states within 1.2 eV of the band edges, with BoltzTraP2's limit on the Fermi function's argument (fd._FD_XMAX) set to 60. For the second set, our script finds the mean squared velocity at each energy in bins of 0.005 meV, on up to eight randomly shifted k-meshes.", "BoltzTraP2 interpolated the bands from 472 k-points that symmetry leaves distinct, and misses further points near the edges by about 1 meV. The crystal's lattice planes lie up to 9.0 Å apart, so each k-point near a band edge was put on a line of 12 across the zone, at right angles to those planes. As a check, the sums were repeated with lines of half as many, and with a Fourier series that is smoother from one line to the next, each time with other random shifts. That changes the given tables of Seebeck coefficients and conductivities by 1% or less, with a coefficient's size taken as at least 86 μV/K and at most 500.", "The highest power factor is sought among the dopings of 10¹⁷ to 10²¹ per cm³ that give the coefficient the carriers' own sign, and leave the Fermi level within 0.5 eV of the gap. At 900 K it is still rising at one of those limits."]}, "run_times": {"this_property": ["r²SCAN single point (16 atoms, 18 k-points): 9 s on 4 vCPUs (AMD EPYC).", "r²SCAN single point (16 atoms, 96 k-points): 13 s on 16 vCPUs (AMD EPYC).", "r²SCAN single point with band energies (16 atoms, 18 k-points, bands at 106 k-points): 11 s on 16 vCPUs (AMD EPYC).", "r²SCAN single point with band energies (16 atoms, 18 k-points, bands at 7 k-points): 11 s on 4 vCPUs (AMD EPYC).", "r²SCAN+SOC single point with band energies, 4 runs (16 atoms, 18 k-points): from 14 s (bands at 6 k-points) to 55 s (bands at 79 k-points) on 16 vCPUs (AMD EPYC), summing to 2.0 min.", "Gaussian-process model of a hybrid's correction to the bands, 3 runs: 2 s each on 4 vCPUs (Intel Xeon), summing to 6 s.", "HSE06+SOC single point with band energies, 2 runs (16 atoms, 8 k-points, light settings): 2.3 min (bands at 12 k-points) and 4.3 min (bands at 18 k-points) on 16 vCPUs (AMD EPYC).", "r²SCAN+SOC single point with band energies, 4 runs (16 atoms, 18 k-points): from 59 s (bands at 92 k-points) to 2.4 min (bands at 91 k-points) on 16 vCPUs (Intel Xeon), summing to 7.1 min.", "BoltzTraP2, band interpolation and Boltzmann transport, 3 runs (16 atoms, 17 bands): from 15 s to 26 s (both of those: 472 irreducible k-points) on 4 vCPUs (AMD EPYC), summing to 66 s.", "BoltzTraP2, band interpolation and search for valleys (16 atoms, 17 bands, 111 irreducible k-points): 3 s on 4 vCPUs (AMD EPYC).", "Together these used 4.4 vCPU-hours."]}}